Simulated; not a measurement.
{"formula": "Zr2Co2Ir2ZnAl", "space_group": "P-4m2", "property": "Bader charges", "method": {"name": "r²SCAN, with Bader's analysis of the density", "program": "our DFT code", "known_error": "In our tests on over 100 crystals, our DFT code's and VASP's mean charges of an element differed by 0.01 e in the median, and by about 0.3 e at most, in perchlorates, where our DFT code's match a calculation with all the electrons."}, "notes": ["A Bader charge is not an oxidation state: in a salt it's usually smaller, and in an alloy it also counts how the atoms share the space.", "Our own script averages the atoms' charges, and gives any maximum of the density on a bond between two like atoms of a non-metal or metalloid to those atoms.", "Electrons between the atoms, as in an electride, count as an atom's unless the density has a maximum there.", "The values leave out spin–orbit coupling.", "The remaining notes are on the crystal's structure and ground state.", "r²SCAN puts the magnetic metals Cr, Fe and Co too low in energy beside many of their compounds, so one that has been made can seem unstable, most of all where that element is among its competing phases.", "r²SCAN can give a metal moments that are too large, or that the real one lacks, and can choose the wrong order."], "values": {"mean_charges_e": {"Zr": 1.65, "Co": -0.42, "Ir": -2.22, "Zn": 0.23, "Al": 1.76}, "mean_basin_volumes_Å3": {"Zr": 12.1, "Co": 14.2, "Ir": 24.2, "Zn": 12.2, "Al": 6.8}}, "structure": {"cell": {"a": 4.392, "c": 6.231}, "sites": [["Zr", "1a", 0, 0, 0], ["Zr", "1c", 0.5, 0.5, 0.5], ["Co", "2g", 0, 0.5, 0.2513], ["Ir", "2g", 0, 0.5, 0.744], ["Zn", "1b", 0.5, 0.5, 0], ["Al", "1d", 0, 0, 0.5]], "relaxed_in": "r²SCAN", "starting_structure": "a calculated one from the Open Quantum Materials Database"}, "ground_state": {"method": "r²SCAN", "program": "our DFT code", "energy_above_hull_meV_per_atom": 53, "magnetic_order": "antiferromagnetic"}, "run_times": {"this_property": ["Our DFT code, r²SCAN single point with Bader charges (16 atoms, 360 k-points, spin-polarised): 93 s on 16 vCPUs (Intel Xeon)."]}}